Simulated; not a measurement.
{"formula": "MnPdAs", "space_group": "Pnma", "property": "magnetocrystalline anisotropy and orbital moments", "method": {"name": "r²SCAN with spin–orbit coupling, in the projected form, by second variation, summed by tetrahedra, without the spins' canting", "program": "dft", "known_error": "On 20 ferromagnetic metals in our tests, given their measured structures and orders, it had the measured easy direction for 16 and the anisotropy constant within a factor of two for 10, but another order can reverse its sign. r²SCAN has no unique form for spins that can tilt. On 60 random magnets with small cells, in the DFT code but with smearing, older PAW data and coarser k-meshes, the spin–orbit part in its multicollinear form, which we trust less, differed from the projected form's by a median of 21%, and had the other sign for 6."}, "notes": ["The anisotropy field is 2K/M, the magnetic hardness is √(K/μ₀M²), and the bound on the energy product is for a coercivity as large as that field.", "The anisotropy is for 0 K, and includes the dipolar energy. We haven't tested the orbital moments against measurements.", "The remaining notes are on the crystal's structure and ground state.", "r²SCAN can give a metal moments that are too large, or that the real one lacks, and can choose the wrong order.", "r²SCAN's large moments on Mn made several metals' volumes over 5% too large in our tests."], "structure": {"cell": {"a": 6.459, "b": 3.869, "c": 7.7}, "sites": [["Mn", "4c", 0.0411, 0.25, 0.1864], ["Pd", "4c", 0.1402, 0.25, 0.571], ["As", "4c", 0.2354, 0.25, 0.8824]], "relaxed_in": "r²SCAN", "starting_structure": "a calculated one from the Open Quantum Materials Database"}, "values": {"anisotropy_constant_MJ_per_m3": 0.34, "anisotropy_energy_meV_per_magnetic_atom": 0.1, "easy_axis": "b", "hard_axis": "a", "direction_is_clear_of_the_k_point_error": true, "anisotropy_field_T": 0.88, "magnetic_hardness_parameter": 0.67, "bound_on_the_energy_product_kJ_per_m3": 189, "spin_magnetisation_T": 0.97, "orbital_moments_μB": {"spins along b": {"Mn": 0.008, "Pd": 0.011}, "spins along c": {"Mn": 0.008, "Pd": 0.015}}}, "ground_state": {"method": "r²SCAN", "program": "dft", "energy_above_hull_meV_per_atom": 30, "magnetic_order": "ferromagnetic"}, "notes_on_the_results": {"notes": ["Spin–orbit coupling is added to the collinear state by second variation. In r²SCAN the spin moments within atomic spheres are Mn 4.09, As −0.10 μB.", "The easiest direction is b. Spins along c cost 0.103 meV per magnetic atom more, and along a, the hardest, 0.145. The barrier between the first two is K = 0.342 MJ/m³, to within about 0.035 from the k-points and how they are summed.", "In meV per magnetic atom, the energy along c less that along b is made of +0.093 from spin–orbit coupling in second variation with smearing, +0.006 from removing the smearing and +0.003 from the dipolar fields between the atoms (without a sample's shape). Half the change in each element's spin–orbit energy is Mn +0.007, Pd +0.083, As −0.005. That splits what two elements cause together equally between them, and would add up to the first part if second order were exact.", "Orbital moments are means over a site's atoms, projected on orthogonalised (Löwdin) atomic orbitals, in second variation, and positive where parallel to the atom's spin.", "The dipolar part is summed over the spin density of the run without spin–orbit coupling. It leaves out each atom's field on itself, taking an atom to be all the points that lie nearest to it.", "In its projected form, r²SCAN sees the spin density only along the direction that is being tested, so a tilt of the spins away from that direction has no exchange field. Symmetry lets the spins cant when they lie along some of these directions. The projected form leaves out the energy of that canting, which can exceed the whole anisotropy, and reverse its sign.", "The finest k-mesh has 2,000 points. The directions' energies are summed on it by tetrahedra, which have no smearing but converge more slowly with the k-mesh. The density, the spin and orbital moments and the elements' shares have a Gaussian smearing of 0.1 eV. The PAW data and the cutoff, of 528 eV, are the defaults of the DFT code."]}, "run_times": {"this_property": ["r²SCAN single point (12 atoms, 250 k-points, spin-polarised): 32 s on 8 vCPUs (Intel Xeon).", "NumPy and SciPy, dipolar sum over the spin density: 7 s on 8 vCPUs (Intel Xeon).", "r²SCAN single point with force-theorem magnetic anisotropy, continued from the converged state (12 atoms, 250 k-points, 2,000-point k-mesh for the non-self-consistent bands, spin-polarised): 6.1 min on 8 vCPUs (Intel Xeon).", "Together these used 54 vCPU-minutes."]}}